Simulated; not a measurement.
{"formula": "Co2FeGe", "space_group": "Fm-3m", "property": "relaxed structure and ground state", "method": {"name": "vdW-DF2", "program": "VASP 6.6.1", "in_general": "The crystal is relaxed with density functional theory in VASP, a plane-wave PAW code, using vdW-DF2, a nonlocal van der Waals functional, with spin. DFT starts from a learned potential's guess (PET-MAD or PET-OMat) where that lies near the starting structure, and from the starting structure too where the guess goes far. A few collinear magnetic orders are tried wherever a moment survives, and the relaxation keeps the starting symmetry unless such an order lowers it. All this is at 0 K, for perfectly ordered crystals, without zero-point energy, spin–orbit coupling or a Hubbard U. VASP gives the energies, forces and stresses, and our own optimiser moves the atoms and the cell, with the stress corrected for the finite cutoff.", "caveats": ["This functional's exchange is a GGA's, which makes a magnetic insulator's gap far too narrow, or closes it. In our test rev-vdW-DF2 gave NiCl₂ 1.0 eV, where HSE06 gave 4.2."]}, "notes": ["This functional's exchange is a GGA's, which makes a magnetic insulator's gap far too narrow, or closes it. In our test rev-vdW-DF2 gave NiCl₂ 1.0 eV, where HSE06 gave 4.2."], "structure": {"cell": {"a": 5.889}, "sites": [["Co", "8c", 0.25, 0.25, 0.25], ["Fe", "4a", 0, 0, 0], ["Ge", "4b", 0.5, 0.5, 0.5]], "relaxed_in": "vdW-DF2", "starting_structure": "a calculated one from the Materials Project", "before_relaxation": {"space_group": "Fm-3m", "cell": {"a": 5.703}, "sites": [["Co", "8c", 0.25, 0.25, 0.25], ["Fe", "4a", 0, 0, 0], ["Ge", "4b", 0.5, 0.5, 0.5]]}}, "values": {"volume_Å3_per_atom": 12.77, "density_g_per_cm3": 8.01, "formation_energy_eV_per_atom": 0.015, "band_gap_eV": 0.0, "magnetic_order": "ferromagnetic", "net_spin_moment_μB_per_formula_unit": 5.72, "largest_atomic_spin_moment_μB": 2.89}, "notes_on_the_results": {"notes": ["Relaxed Co₂FeGe: space group Fm-3m, 4 atoms in the primitive cell, 12.77 Å³ per atom, 8.01 g/cm³", "Neighbours: Co has 4 Fe at 2.55 Å, 4 Ge at 2.55 Å and 6 Co at 2.94 Å. Fe has 8 Co at 2.55 Å and 6 Ge at 2.94 Å. Ge has 8 Co at 2.55 Å and 6 Fe at 2.94 Å.", "Formation energy: 0.015 eV per atom, from ferromagnetic hcp Co (space group P6_3/mmc), ferromagnetic bcc Fe (space group Im-3m) and Ge (space group Fd-3m).", "Magnetism: ferromagnetic, with a net moment of 5.72 μB per formula unit (μ₀M = 1.305 T). The moments within atomic spheres, whose radii are about 0.4 of each atom's shortest bond and so grow with it, are Co 1.44, Fe 2.89 μB.", "This is the lowest state found from nine collinear starts. On the structure relaxed from parallel spins, rougher runs with fewer k-points give the states these energies in meV per Co or Fe atom, by the share of pairs that are opposed: parallel, 0; 1/4 of Co–Fe at 2.55 Å and 1/3 of Co–Co at 2.95 Å (1.1 μB on Co), +84; 1/4 of Co–Fe at 2.55 Å and half of Co–Co at 2.95 Å (1.1 μB on Co), +94. With each relaxed and with the full k-points, the best other state of short period lies 85 meV per Co or Fe atom higher. An order that turns over less often, as with two layers up and two down, or unevenly, as with one spin in four, lies closer to parallel spins, at +65 meV per Co or Fe atom with the full k-points, but isn't counted as the best other state. The list leaves out further states, from +140 up.", "Band gap (vdW-DF2): none, so it is a metal. The density of states at the Fermi level, averaged over about 0.1 eV, is 0.78 per eV per atom. Its spin polarisation is 48%, in favour of the minority spin. It isn't a half-metal: the minority spin has a gap of 0.22 eV, but the Fermi level lies 0.24 eV above it."]}, "run_times": {"this_calculation": ["VASP, vdW-DF2 single point, 12 runs: from 20 s (4 atoms, 5×5×5 k-mesh, spin-polarised, light settings) to 12 min (4 atoms, 432 k-points, spin-polarised, light settings) on 16 vCPUs, summing to 35 min.", "VASP, vdW-DF2 single point, 2 runs (16 atoms, spin-polarised): 3.8 min (108 k-points, light settings) and 8.0 min (240 k-points) on 32 vCPUs (AMD EPYC).", "The learned potential PET-OMat, finite-difference Hessian to precondition DFT's relaxation, 6 runs: from 10 s (4 atoms) to 12 s (16 atoms) on 4 vCPUs (AMD EPYC), summing to 64 s.", "VASP, vdW-DF2 relaxation, 5 runs (spin-polarised): from 2.4 min (4 atoms, 7×7×7 k-mesh, 3 steps) to 13 min (8 atoms, 245 k-points, 5 steps) on 16 vCPUs, summing to 37 min.", "VASP, vdW-DF2 relaxation (16 atoms, 96 k-points, spin-polarised, 6 steps): 21 min on 32 vCPUs (AMD EPYC).", "VASP, vdW-DF2 single point with band energies (4 atoms, 13×13×13 k-mesh, bands at 108 k-points, spin-polarised): 1.9 min on 16 vCPUs (AMD EPYC).", "Together these used 37 vCPU-hours."]}}